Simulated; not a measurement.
{"formula": "VRu3", "space_group": "P6_3/mmc", "property": "electric field gradients and quadrupole couplings", "method": {"name": "r²SCAN", "program": "dft", "known_error": "In our tests on 74 crystals, none a known magnet or with a U, 83 quadrupole couplings lay typically 10% from the measured ones, but small ones can be far off, and in four salts with nearly degenerate d orbitals Fe's Mössbauer splittings were mostly 1.6 to 3 times too large."}, "notes": ["The gradients are for atoms at rest. Vzz is the tensor's principal value of largest size. A coupling is the size of eQVzz/h, for the isotope's tabulated quadrupole moment Q (Stone, IAEA, INDC(NDS)-0833, 2021).", "The gradients are those of the magnetic state, whose order, uneven filling of the orbitals or slight distortion can give a site a gradient or an asymmetry that the structure's symmetry forbids. Where it makes a site's atoms differ, the largest is given. An NQR line leaves out the hyperfine field of that order, which would split it."], "caution": "Some of these results are doubtful; see the notes after them.", "values": {"sites": {"V": {"Vzz_1e21_V_per_m2": -1.69, "asymmetry": 0.0, "Vzz_axis": "along c", "isotope": "51V", "quadrupole_coupling_size_MHz": 2.12, "highest_NQR_line_MHz": 0.455}, "Ru": {"Vzz_1e21_V_per_m2": 1.23, "asymmetry": 0.7, "isotope": "101Ru", "quadrupole_coupling_size_MHz": 13.7, "highest_NQR_line_MHz": 3.81}}}, "structure": {"cell": {"a": 5.415, "c": 4.234}, "sites": [["V", "2c", "1/3", "2/3", 0.25], ["Ru", "6h", 0.8307, 0.6614, 0.25]], "relaxed_in": "r²SCAN", "starting_structure": "a calculated one from the Materials Project"}, "ground_state": {"method": "r²SCAN", "program": "dft", "energy_above_hull_meV_per_atom": 71, "magnetic_order": "ferromagnetic"}, "notes_on_the_results": {"notes": ["By Löwdin's projections, V's d orbitals hold 3.82 electrons, and dxy + dx²−y² − (dxz + dyz)/2 − dz² is −0.04, with z along the axis of Vzz. These counts move charge from anions to cations, so they compare only between sites with like neighbours, and to about 0.03 electron. A positive imbalance makes Vzz more positive, but uneven p orbitals, which aren't counted, often outweigh it.", "At Ru, a coarser mesh of k-points may change the gradient by up to a quarter, or by 0.04 × 10²¹ V/m² where it is small.", "The remaining notes are on the crystal's structure and ground state.", "DFT often gives a metal weak moments that the real one lacks, so this one's may not be real."]}, "run_times": {"this_property": ["r²SCAN single point with electric field gradients, 2 runs (8 atoms, spin-polarised): 40 s (2,160 k-points) and 53 s (4,275 k-points) on 16 vCPUs (AMD EPYC).", "r²SCAN single point (8 atoms, 972 k-points, spin-polarised): 65 s on 4 vCPUs (AMD EPYC).", "Together these used 29 vCPU-minutes."]}}